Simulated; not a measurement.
{"formula": "Ca2ZrTiN4", "space_group": "P2/m", "property": "surface energy and band edges", "of": {"face": "(1 1 1)", "termination": "2 N, with Ca2ZrTi at 0.12 Å beneath it as cut"}, "method": {"name": "r²SCAN on a slab, with HSE06 for the band edges that are marked so", "program": "dft", "known_error": "In our tests on ten faces, ionisation energies were on average 0.4 eV off in HSE06 and 0.8 in r²SCAN, and up to 1.1 and 1.7 too low (MgO), and seven faces' affinities 0.3 and 0.4 eV off on average, and up to 0.9 and 1.2; the surface energy is untested."}, "notes": ["The cut breaks 9.3 Ca–N (2.43 to 2.48 Å), 4.7 Ti–N (2.17 Å) and 4.7 Zr–N (2.22 Å) bonds per nm², for the two new faces together.", "The slab is bare and stoichiometric. A learned potential (PET-OMat) chose its cut and starting positions, from which r²SCAN relaxed it, with its middle held. A reconstruction may have been missed."], "caution": "Some of these results are doubtful; see the notes after them.", "values": {"surface_energy_J_per_m2": null, "ionisation_energy_eV": 3.29, "electron_affinity_eV": 2.81, "ionisation_energy_hse06_eV": 3.62, "electron_affinity_hse06_eV": 2.56, "gap_at_face_eV": 0.47, "tensile_surface_stress_averaged_over_directions_N_per_m": 1.5, "outer_atoms_move_out_from_slab_middle_A": {"N": {"least": -0.15, "greatest": 0.0}}}, "structure": {"cell": {"a": 5.572, "b": 3.227, "c": 5.831, "beta": 108.55}, "sites": [["Ca", "1a", 0, 0, 0], ["Ca", "1e", 0.5, 0.5, 0], ["Zr", "1f", 0, 0.5, 0.5], ["Ti", "1g", 0.5, 0, 0.5], ["N", "2m", 0.2465, 0, 0.7118], ["N", "2n", 0.2719, 0.5, 0.2912]], "relaxed_in": "r²SCAN", "starting_structure": "a calculated one from the Alexandria database", "slab": {"atoms": 64, "thickness_A": 18.5, "surface_cell": {"a": 6.44, "b": 6.66, "gamma": 89.9}}}, "ground_state": {"method": "r²SCAN", "program": "dft", "energy_above_hull_meV_per_atom": 45, "magnetic_order": "none"}, "notes_on_the_results": {"notes": ["Relaxed in a learned potential, the crystal would itself distort in this face's cell. That may have lowered the surface energy by up to 0.09 J/m², so it isn't given as a value. The slab's free planes may have distorted too, so its other values are less sure.", "The remaining notes are on the crystal's structure and ground state.", "In r²SCAN, a gap as narrow as this crystal's is often half the real one, or less."]}, "run_times": {"this_property": ["The learned potential PET-OMat, first guess at the structure, which DFT may not use (8 atoms): 8 s on 4 vCPUs (Intel Xeon).", "The learned potential PET-OMat, screening and relaxations of candidate slabs, 3 runs (at most 128 atoms): from 1.9 min (1 face) to 5.2 min (13 faces) on 16 vCPUs (AMD EPYC), summing to 8.9 min.", "r²SCAN relaxation in a fixed cell, 6 runs (cell with vacuum): from 25 s (40 atoms, 28 k-points, 6 steps) to 56 s (88 atoms, 12 k-points, 8 steps) on 16 vCPUs, summing to 3.6 min.", "r²SCAN single point, 9 runs (cell with vacuum): from 7 s (40 atoms, 9 k-points) to 43 s (40 atoms, 25 k-points) on 16 vCPUs, summing to 3.4 min.", "r²SCAN single point, 4 runs: from 13 s (8 atoms, 360 k-points) to 50 s (8 atoms, 420 k-points) on 4 vCPUs (Intel Xeon), summing to 1.7 min.", "r²SCAN single point with band energies, 3 runs (cell with vacuum): from 34 s (40 atoms, 45 k-points, bands at 28 k-points) to 1.7 min (64 atoms, 25 k-points, bands at 20 k-points) on 16 vCPUs, summing to 3.4 min.", "r²SCAN single point with band energies, 2 runs (8 atoms, bands at 1 k-point): 7 s (150 k-points) and 9 s (250 k-points) on 4 vCPUs (Intel Xeon).", "HSE06 single point with band energies (8 atoms, 150 k-points, bands at 1 k-point): 18 s on 16 vCPUs (AMD EPYC).", "HSE06 single point, 3 runs (cell with vacuum): from 37 s (24 atoms, 15 k-points) to 3.0 min (56 atoms, 6 k-points) on 16 vCPUs, summing to 4.5 min.", "Together these used 6.6 vCPU-hours.", "These runs were for 3 cuts of its faces together."]}}